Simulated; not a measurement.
{"formula": "YSc2Ag", "space_group": "Pnma", "property": "plasma frequency and Fermi velocity", "method": {"name": "r²SCAN", "program": "The DFT code and BoltzTraP2 26.3.1", "known_error": "In our tests on 28 metals, its plasma frequencies missed the measured ones by 13% in the median and were mostly too high, most of all in the magnets Fe and FeSn, at 1.7 and 2.6 times the measured."}, "notes": ["BoltzTraP2 interpolated the bands from 1617 irreducible k-points. The sums over the Fermi surface are at 300 K, without spin–orbit coupling. The plasma frequency is Drude's, unscreened. All electrons are taken to have one mean free path λ, which isn't calculated. Correlations that make electrons heavier are left out."], "structure": {"cell": {"a": 6.438, "b": 9.884, "c": 6.201}, "sites": [["Y", "4c", 0.0119, 0.25, 0.1059], ["Sc", "8d", 0.1745, 0.5378, 0.3152], ["Ag", "4c", 0.0914, 0.25, 0.5765]], "relaxed_in": "r²SCAN", "starting_structure": "a calculated one from the Alexandria database"}, "values": {"plasma_frequency_eV": 1.21, "rms_fermi_velocity_1e5_m_per_s": 1.5, "resistivity_times_mean_free_path_1e-16_ohm_m2": 55.9, "lowest_plasma_frequency_eV": 0.98, "highest_plasma_frequency_eV": 1.43, "resistivity_times_mean_free_path_along_best_axis_1e-16_ohm_m2": 41.1, "resistivity_times_mean_free_path_along_worst_axis_1e-16_ohm_m2": 75.1}, "ground_state": {"method": "r²SCAN", "program": "dft", "energy_above_hull_meV_per_atom": 61, "magnetic_order": "none"}, "notes_on_the_results": {"notes": ["The plasma frequency is 1.43 eV along c, 1.19 along a and 0.98 along b, with a root mean square of 1.21. On their own k-mesh, these sums have 0.61 states per eV and atom at the Fermi level.", "The resistivity times λ is 41.1 × 10⁻¹⁶ Ω m² along c, 62.7 along a and 75.1 along b, with a harmonic mean of 55.9."]}, "run_times": {"this_property": ["r²SCAN single point with band energies, 10 runs (16 atoms, 120 k-points): from 19 s (bands at 48 k-points) to 84 s (bands at 808 k-points) on 16 vCPUs, summing to 7.2 min.", "BoltzTraP2, band interpolation and Boltzmann transport, 5 runs (16 atoms, 12 bands): from 3 s (48 irreducible k-points) to 15 s (1,617 irreducible k-points) on 4 vCPUs (Intel Xeon), summing to 34 s.", "Together these used 2.0 vCPU-hours."]}}